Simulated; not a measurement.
{"property": "energy of a planar fault", "host": "Ru", "host_structure": "fcc", "fault": "intrinsic stacking fault on (1 1 1)", "condition": "+3% of normal strain", "series": ["The intrinsic stacking fault on (1 1 1) in fcc Ru, by normal strain"], "definition": "The energy is the excess over the perfect crystal, for each unit of the fault's area. A negative energy means that the faulted crystal lies below the perfect one. The strain lies along the normal, with the plane's lattice held. Every functional's energy is at r²SCAN's constant normal stress, and counts the work done against that, which is most of the strain's effect, so their agreement on it says little.", "method": "r²SCAN, with plane waves and PAW, in a periodic cell of 11 atoms with no vacuum, and one fault in its 25 Å. The stacking defines the structure, so none was searched for. The atoms and the cell relaxed along the normal, keeping the threefold symmetry. The plane waves faded out smoothly about a cutoff of 450 eV, with Gaussian smearing of 0.2 eV, and energies are taken to zero width. It was relaxed on 23×23×3 k-points, and its energy is on 41×41×5. The DFT code's search for lower electronic states ran on each final structure, and included magnetic ones. PBEsol, RPBE and LDA repeated it as single points on r²SCAN's structures, at 360, 360 and 360 eV. The structures were scaled by 0.996 for PBEsol, 1.012 for RPBE and 0.990 for LDA, which brings the pure host to that functional's own volume. There is no spin–orbit coupling, and no vibration or temperature. Neighbours are listed out to 3.27 Å, or to 1.22 times the nearest one's distance if that is more.", "known_errors": "Against measured intrinsic faults in eight fcc metals, three of them from compilations, the median error was 7% (11 mJ/m²) in r²SCAN, 9% in PBEsol and 21% in RPBE. Other stackings weren't checked, nor any hcp metal but Co. Cells half as long again moved 14 faults' energies by 1.2 mJ/m² (0.5%) on average, and at most by 9 (2.5%). A metal's expansion is an estimate, corrected by the finer mesh's stress and a guessed stiffness, and can differ by 0.05 Å from its relaxed structure's. The effect of strain or of carriers hasn't been checked against measurements.", "fault_energy_mJ_per_m2": {"r2SCAN": -429, "PBEsol": -411, "RPBE": -353, "LDA": -429}, "agreement": "The methods agree on the sign. They span 76, or 19% of their mean size.", "at_the_fault_r2SCAN": {"energy_for_each_cell_of_the_plane_meV": -166.2, "area_of_that_cell_ang2": 6.21, "on_the_coarser_mesh_mJ_per_m2": -411, "expansion_along_the_normal_ang": -0.1, "layers_by_cubic_or_hexagonal_stacking": "ccccchhcccc", "nearest_inequivalent_atoms": [{"element": "Ru", "height_ang": -3.31, "stacking": "cubic", "neighbours_ang": "6 Ru at 2.677, 3 Ru at 2.709, 3 Ru at 2.755", "bader_charge_e": -0.01}, {"element": "Ru", "height_ang": -1.08, "stacking": "hexagonal", "neighbours_ang": "3 Ru at 2.661, 6 Ru at 2.677, 3 Ru at 2.709", "bader_charge_e": 0.01}]}, "perfect_crystal_r2SCAN": {"space_group": "Fm-3m (225)", "unstrained_cell_to_which_the_indices_refer": {"a_ang": 3.786, "b_ang": 3.786, "c_ang": 3.786, "alpha": 90.0, "beta": 90.0, "gamma": 90.0}, "bulk_modulus_at_fixed_shape_and_sites_GPa": 332, "stress_xx_yy_zz_GPa_tension_positive": [4.1, 4.1, 18.1], "atoms": [{"element": "Ru", "neighbours_ang": "6 Ru at 2.677, 6 Ru at 2.731", "bader_charge_e": 0.0}]}, "structure_r2SCAN": {"space_group": "P-3m1 (164)", "cell_ang": [[2.677, 0.0, 0.0], [1.338, 2.318, 0.0], [0.0, 0.0, 24.663]], "atoms_ang": ["Ru 0.000 0.000 0.046", "Ru 2.677 1.545 2.294", "Ru 1.338 0.773 4.556", "Ru 0.000 0.000 6.788", "Ru 2.677 1.545 9.069", "Ru 1.338 0.773 11.294", "Ru 2.677 1.545 13.460", "Ru 1.338 0.773 15.685", "Ru 0.000 0.000 17.966", "Ru 2.677 1.545 20.198", "Ru 1.338 0.773 22.460"]}, "run_times": ["r²SCAN relaxation of the perfect crystal, in the DFT code (1 atoms): 14 s on 8 vCPUs (AMD EPYC).", "r²SCAN relaxation of a fault, with single points of it and of the perfect crystal, in the DFT code (11 atoms): 993 s on 16 vCPUs (Intel Xeon Platinum 8375C).", "PBEsol search for the perfect crystal's volume, in the DFT code (1 atoms): 8 s on 8 vCPUs (AMD EPYC).", "PBEsol single points on r²SCAN's structures, in the DFT code (11 atoms): 249 s on 16 vCPUs (Intel Xeon).", "RPBE search for the perfect crystal's volume, in the DFT code (1 atoms): 7 s on 8 vCPUs (AMD EPYC).", "RPBE single points on r²SCAN's structures, in the DFT code (11 atoms): 214 s on 16 vCPUs (Intel Xeon 6975P-C).", "LDA search for the perfect crystal's volume, in the DFT code (1 atoms): 4 s on 8 vCPUs (AMD EPYC).", "LDA single points on r²SCAN's structures, in the DFT code (11 atoms): 266 s on 16 vCPUs (Intel Xeon)."]}